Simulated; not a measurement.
{"formula": "Hf2CuGe", "space_group": "P2_1/m", "property": "Bader charges", "method": {"name": "r²SCAN, with Bader's analysis of the density", "program": "our DFT code", "known_error": "In our tests on over 100 crystals, our DFT code's and VASP's mean charges of an element differed by 0.01 e in the median, and by about 0.3 e at most, in perchlorates, where our DFT code's match a calculation with all the electrons."}, "notes": ["A Bader charge is not an oxidation state: in a salt it's usually smaller, and in an alloy it also counts how the atoms share the space.", "Our own script averages the atoms' charges, and gives any maximum of the density on a bond between two like atoms of a non-metal or metalloid to those atoms.", "Electrons between the atoms, as in an electride, count as an atom's unless the density has a maximum there.", "The values leave out spin–orbit coupling."], "structure": {"cell": {"a": 5.327, "b": 3.736, "c": 7.577, "beta": 110.67}, "sites": [["Hf", "2e", 0.2042, 0.25, 0.4314], ["Hf", "2e", 0.2113, 0.25, 0.9221], ["Cu", "2e", 0.6535, 0.25, 0.2901], ["Ge", "2e", 0.6564, 0.25, 0.7899]], "relaxed_in": "r²SCAN", "starting_structure": "a calculated one from the Alexandria database"}, "values": {"mean_charges_e": {"Hf": 1.47, "Cu": -1.37, "Ge": -1.56}, "mean_basin_volumes_Å3": {"Hf": 15.4, "Cu": 18.1, "Ge": 21.7}}, "ground_state": {"method": "r²SCAN", "program": "our DFT code", "energy_above_hull_meV_per_atom": 50, "magnetic_order": "none"}, "run_times": {"this_property": ["Our DFT code, r²SCAN single point with Bader charges (8 atoms, 630 k-points): 26 s on 16 vCPUs (AMD EPYC)."]}}